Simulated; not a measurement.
{"formula": "BaSO4", "space_group": "Pnma", "property": "phonon spectrum", "method": {"name": "harmonic phonons by finite displacements in r²SCAN", "program": "The DFT code for the forces and phonopy 4.13 for the interpolation, with our own scripts for the force constants and sums", "known_error": "In our tests of r²SCAN on insulators without moments, the highest optical frequency at Γ, without any longitudinal shift, was typically 1.3% from the measured one (91 crystals) and the entropy at 298 K 1.2% (62), with nine in ten within about 6 and 4%, but one soft polar mode was 30% too low."}, "notes": ["The force constants are from frozen waves at 8 distinct wavevectors, on a superlattice that is at least 10 Å across.", "The LO–TO splitting is from Born charges and ε∞ found by perturbation theory with r²SCAN.", "The optical frequencies at Γ are without the shift of the longitudinal modes.", "The sums over the modes are given whether or not the crystal survives to each temperature, and leave out anharmonicity and thermal expansion.", "An instability between the calculated wavevectors could be missed, as could a weak one to a uniform strain.", "The Debye temperature is that of a Debye spectrum with the same mean frequency, and can lie far from the usual one, which rests on the sound waves.", "The dispersion's lines are in the reciprocal axes of the conventional cell, and run from Γ up to the wave that doubles the primitive cell. A point with * is interpolated, which is least sure for the lowest branches, and can make a real mode imaginary. At ζ = 0 the longitudinal modes have their shift for that direction.", "Wavevectors q are in the reciprocal axes of the conventional cell.", "The remaining notes are on the crystal's structure and ground state.", "The gap in r²SCAN is typically 20 to 30% too narrow, by our tests."], "caution": "The crystal's structure or ground state is in some doubt; see the notes after the results.", "structure": {"cell": {"a": 8.905, "b": 5.454, "c": 7.177}, "sites": [["Ba", "4c", 0.1845, 0.25, 0.1578], ["S", "4c", 0.0635, 0.25, 0.6906], ["O", "4c", 0.1851, 0.25, 0.5502], ["O", "4c", 0.4135, 0.25, 0.8941], ["O", "8d", 0.0807, 0.0291, 0.8115]], "relaxed_in": "r²SCAN", "starting_structure": "a measured one from the Crystallography Open Database"}, "values": {"has_imaginary_modes": false, "highest_frequency_cm-1": 1236, "optical_frequencies_at_gamma_cm-1": [49, 50, 64, 66, 66, 73, 82, 84, 88, 95, 104, 107, 117, 122, 128, 132, 138, 143, 145, 145, 151, 153, 154, 155, 157, 171, 176, 177, 181, 186, 191, 193, 206, 442, 443, 444, 452, 452, 459, 462, 463, 594, 595, 600, 602, 608, 608, 609, 614, 622, 623, 638, 639, 978, 979, 981, 983, 1055, 1056, 1072, 1077, 1093, 1100, 1110, 1136, 1144, 1160, 1167, 1224], "highest_longitudinal_frequency_at_gamma_cm-1": 1236, "frequencies_at_zone_boundary_cm-1": {"q = (0, 0, 1/2)": [30, 30, 52, 52, 61, 61, 78, 78, 80, 80, 89, 89, 101, 101, 127, 127, 128, 128, 132, 132, 148, 148, 148, 148, 152, 152, 164, 164, 170, 170, 173, 173, 193, 193, 206, 206, 439, 439, 451, 451, 453, 453, 461, 461, 596, 596, 604, 604, 607, 607, 615, 615, 622, 622, 639, 639, 980, 980, 982, 982, 1058, 1058, 1072, 1072, 1105, 1105, 1146, 1146, 1162, 1162, 1196, 1196], "q = (1/2, 0, 0)": [38, 38, 46, 46, 57, 57, 74, 74, 81, 81, 88, 88, 97, 97, 107, 107, 119, 119, 124, 124, 144, 144, 150, 150, 155, 155, 161, 161, 176, 176, 186, 186, 189, 189, 222, 222, 442, 442, 452, 452, 453, 453, 461, 461, 595, 595, 600, 600, 608, 608, 611, 611, 630, 630, 640, 640, 978, 978, 982, 982, 1055, 1055, 1075, 1075, 1097, 1097, 1122, 1122, 1155, 1155, 1231, 1231], "q = (1/2, 0, 1/2)": [47, 47, 48, 48, 72, 72, 73, 73, 82, 82, 88, 88, 103, 103, 117, 117, 123, 123, 132, 132, 150, 150, 154, 154, 155, 155, 158, 158, 162, 162, 184, 184, 193, 193, 204, 204, 441, 441, 448, 448, 451, 451, 461, 461, 596, 596, 604, 604, 607, 607, 611, 611, 633, 633, 636, 636, 980, 980, 981, 981, 1058, 1058, 1072, 1072, 1111, 1111, 1126, 1126, 1158, 1158, 1211, 1211], "q = (0, 1/2, 1/2)": [48, 48, 59, 59, 68, 68, 81, 81, 91, 91, 95, 95, 105, 105, 111, 111, 124, 124, 140, 140, 142, 142, 163, 163, 165, 165, 169, 169, 177, 177, 183, 183, 191, 191, 192, 192, 438, 438, 444, 444, 453, 453, 471, 471, 597, 597, 600, 600, 610, 610, 618, 618, 624, 624, 631, 631, 978, 978, 979, 979, 1077, 1077, 1081, 1081, 1102, 1102, 1151, 1151, 1154, 1154, 1179, 1179], "q = (0, 1/2, 0)": [51, 51, 58, 58, 63, 63, 76, 76, 82, 82, 98, 98, 101, 101, 103, 103, 128, 128, 137, 137, 148, 148, 155, 155, 162, 162, 169, 169, 183, 183, 185, 185, 190, 190, 190, 190, 439, 439, 446, 446, 453, 453, 474, 474, 598, 598, 603, 603, 611, 611, 614, 614, 623, 623, 631, 631, 979, 979, 979, 979, 1078, 1078, 1092, 1092, 1112, 1112, 1129, 1129, 1148, 1148, 1183, 1183], "q = (1/2, 1/2, 0)": [56, 56, 56, 56, 65, 65, 65, 65, 96, 96, 96, 96, 99, 99, 99, 99, 131, 131, 131, 131, 151, 151, 151, 151, 169, 169, 169, 169, 183, 183, 183, 183, 189, 189, 189, 189, 442, 442, 442, 442, 464, 464, 464, 464, 601, 601, 601, 601, 612, 612, 612, 612, 628, 628, 628, 628, 979, 979, 979, 979, 1090, 1090, 1090, 1090, 1109, 1109, 1109, 1109, 1173, 1173, 1173, 1173], "q = (1/2, 1/2, 1/2)": [64, 64, 64, 64, 75, 75, 75, 75, 94, 94, 94, 94, 106, 106, 106, 106, 123, 123, 123, 123, 154, 154, 154, 154, 170, 170, 170, 170, 180, 180, 180, 180, 191, 191, 191, 191, 441, 441, 441, 441, 462, 462, 462, 462, 598, 598, 598, 598, 614, 614, 614, 614, 628, 628, 628, 628, 979, 979, 979, 979, 1077, 1077, 1077, 1077, 1125, 1125, 1125, 1125, 1170, 1170, 1170, 1170]}, "dispersion_cm-1": {"(ζ, 0, 0)": {"ζ = 0": [0, 0, 0, 49, 50, 64, 66, 66, 73, 82, 88, 95, 95, 106, 107, 117, 122, 128, 132, 143, 145, 145, 146, 151, 153, 154, 155, 157, 171, 177, 181, 186, 191, 193, 207, 232, 441, 443, 444, 452, 452, 459, 462, 463, 595, 595, 600, 602, 608, 608, 609, 614, 623, 638, 639, 640, 978, 979, 981, 983, 1055, 1056, 1072, 1077, 1093, 1100, 1110, 1136, 1144, 1167, 1224, 1236], "ζ = 1/4*": [21, 24, 43, 47, 52, 61, 63, 69, 78, 80, 87, 91, 99, 103, 110, 114, 122, 123, 126, 129, 144, 145, 147, 153, 154, 155, 156, 162, 172, 179, 180, 187, 190, 191, 212, 230, 441, 443, 447, 452, 452, 459, 460, 462, 595, 595, 600, 601, 608, 609, 609, 613, 625, 635, 640, 640, 978, 979, 982, 983, 1055, 1056, 1073, 1077, 1094, 1099, 1114, 1132, 1147, 1163, 1226, 1235], "ζ = 1/2": [38, 38, 46, 46, 57, 57, 74, 74, 81, 81, 88, 88, 97, 97, 107, 107, 119, 119, 124, 124, 144, 144, 150, 150, 155, 155, 161, 161, 176, 176, 186, 186, 189, 189, 222, 222, 442, 442, 452, 452, 453, 453, 461, 461, 595, 595, 600, 600, 608, 608, 611, 611, 630, 630, 640, 640, 978, 978, 982, 982, 1055, 1055, 1075, 1075, 1097, 1097, 1122, 1122, 1155, 1155, 1231, 1231]}, "(0, ζ, 0)": {"ζ = 0": [0, 0, 0, 49, 50, 66, 66, 73, 82, 84, 88, 95, 104, 107, 108, 117, 122, 128, 132, 138, 143, 145, 145, 151, 153, 154, 155, 171, 176, 177, 181, 186, 187, 191, 207, 211, 441, 443, 444, 452, 452, 459, 462, 463, 595, 600, 602, 608, 608, 609, 611, 614, 622, 623, 638, 639, 978, 979, 981, 983, 1056, 1072, 1077, 1093, 1100, 1110, 1136, 1142, 1144, 1160, 1167, 1224], "ζ = 1/4*": [25, 37, 57, 60, 60, 61, 71, 73, 79, 80, 92, 93, 99, 106, 109, 124, 126, 127, 129, 132, 146, 150, 152, 153, 158, 159, 170, 171, 173, 174, 175, 182, 192, 193, 197, 204, 440, 441, 443, 451, 457, 457, 463, 469, 595, 600, 602, 605, 607, 611, 614, 614, 622, 623, 634, 636, 978, 979, 980, 982, 1066, 1081, 1082, 1097, 1098, 1114, 1130, 1139, 1145, 1156, 1168, 1209], "ζ = 1/2": [51, 51, 58, 58, 63, 63, 76, 76, 82, 82, 98, 98, 101, 101, 103, 103, 128, 128, 137, 137, 148, 148, 155, 155, 162, 162, 169, 169, 183, 183, 185, 185, 190, 190, 190, 190, 439, 439, 446, 446, 453, 453, 474, 474, 598, 598, 603, 603, 611, 611, 614, 614, 623, 623, 631, 631, 979, 979, 979, 979, 1078, 1078, 1092, 1092, 1112, 1112, 1129, 1129, 1148, 1148, 1183, 1183]}, "(0, 0, ζ)": {"ζ = 0": [0, 0, 0, 49, 50, 64, 66, 66, 73, 82, 84, 88, 95, 104, 112, 122, 128, 132, 134, 138, 143, 145, 145, 151, 153, 154, 157, 171, 176, 177, 181, 186, 191, 193, 193, 223, 441, 443, 444, 452, 452, 459, 462, 463, 595, 595, 602, 608, 608, 609, 614, 614, 622, 623, 638, 639, 978, 980, 981, 983, 1055, 1056, 1072, 1077, 1100, 1110, 1136, 1144, 1160, 1167, 1172, 1226], "ζ = 1/4*": [14, 29, 44, 52, 54, 66, 68, 71, 77, 78, 80, 92, 97, 108, 117, 124, 128, 133, 134, 135, 143, 146, 146, 150, 153, 156, 158, 162, 173, 175, 178, 185, 189, 194, 196, 219, 440, 441, 446, 451, 452, 460, 460, 462, 595, 596, 602, 606, 607, 608, 614, 615, 622, 623, 638, 639, 979, 980, 981, 982, 1056, 1057, 1072, 1076, 1102, 1108, 1143, 1144, 1156, 1170, 1177, 1216], "ζ = 1/2": [30, 30, 52, 52, 61, 61, 78, 78, 80, 80, 89, 89, 101, 101, 127, 127, 128, 128, 132, 132, 148, 148, 148, 148, 152, 152, 164, 164, 170, 170, 173, 173, 193, 193, 206, 206, 439, 439, 451, 451, 453, 453, 461, 461, 596, 596, 604, 604, 607, 607, 615, 615, 622, 622, 639, 639, 980, 980, 982, 982, 1058, 1058, 1072, 1072, 1105, 1105, 1146, 1146, 1162, 1162, 1196, 1196]}}, "density_of_states": {"bin_width_cm-1": 100, "percent_of_modes": [17, 31, 1, 0, 11, 3, 14, 0, 0, 6, 6, 10, 1]}, "mean_frequency_cm-1": 457, "mean_frequency_by_element_cm-1": {"Ba": 93, "S": 680, "O": 492}, "debye_temperature_of_the_mean_frequency_K": 877, "widest_gap_cm-1": 338, "branch_groups": [{"branches": 36, "range_cm-1": [0, 232], "kinetic_energy_percent": {"O": 55, "Ba": 33, "S": 11}}, {"branches": 8, "range_cm-1": [438, 474], "kinetic_energy_percent": {"O": 100}}, {"branches": 12, "range_cm-1": [594, 640], "kinetic_energy_percent": {"O": 79, "S": 21}}, {"branches": 4, "range_cm-1": [978, 983], "kinetic_energy_percent": {"O": 99}}, {"branches": 12, "range_cm-1": [1055, 1236], "kinetic_energy_percent": {"O": 56, "S": 44}}], "zero_point_energy_meV_per_atom": 85.0, "vibrational_free_energy_meV_per_atom": {"50 K": 85, "100 K": 82, "200 K": 69, "298 K": 49, "600 K": -43, "1000 K": -217}, "vibrational_entropy_J_per_K_mol_atoms": {"50 K": 2.8, "100 K": 8.0, "200 K": 16.1, "298 K": 22.3, "600 K": 35.8, "1000 K": 47.4}, "isochoric_heat_capacity_J_per_K_mol_atoms": {"50 K": 5.2, "100 K": 9.6, "200 K": 13.9, "298 K": 16.9, "600 K": 21.6, "1000 K": 23.5}, "isochoric_specific_heat_at_298_K_J_per_g_K": 0.434, "mean_on_site_force_constant_N_per_m": {"Ba": 88, "S": 1233, "O": 351}, "rms_displacement_along_one_axis_at_298_K_Å": {"Ba": 0.106, "S": 0.096, "O": 0.133}, "rms_displacement_along_one_axis_at_0_K_Å": {"Ba": 0.04, "S": 0.045, "O": 0.067}, "rms_displacement_by_axis_at_298_K_Å": {"Ba": {"a": 0.092, "b": 0.122, "c": 0.101}, "S": {"a": 0.092, "b": 0.101, "c": 0.092}, "O": {"a": 0.13, "b": 0.138, "c": 0.131}}}, "measured": ["The measured heat capacity is 16.97 J/(K·mol of atoms), at 298 K, from a thermochemical table (quoted by the CRC Handbook of Chemistry and Physics, 2000).", "The measured standard entropy is 22.03 J/(K·mol of atoms), at 298 K (assessed by Robie and Hemingway, U.S. Geological Survey Bulletin 2131, 1995).", "A measured heat capacity is at constant pressure, and so tends to lie above one at constant volume. It also includes any share of the spins and of the conduction electrons.", "A measured entropy includes any share of the spins and of the conduction electrons, and what expansion adds, which a value at a fixed volume leaves out.", "Measured: heat capacity 101.75 J/(mol K) (298 K).", "Measured: highest zone-centre phonon 1166 cm⁻¹ (295 K, Raman spectroscopy).", "Measured: highest zone-centre phonon 1167 cm⁻¹ (Raman).", "Measured: standard entropy 132.2 J/(mol K), or 22.03 J/(K·mol of atoms) (298.15 K, evaluated compilation).", "Measured: standard entropy 132.2 J/(mol K) (298.15 K, evaluated compilation)."], "ground_state": {"method": "r²SCAN", "program": "dft", "energy_above_hull_meV_per_atom": 0, "magnetic_order": "none"}, "notes_on_the_results": {"notes": ["The zone's boundary is listed only where a wave doubles the cell. The softest mode there has 60% of its kinetic energy on Ba and 30% on O, and moves the atoms mostly along b. O moves furthest.", "The remaining notes are on the crystal's structure and ground state.", "Learned potentials relaxed some other structures of this formula and put them higher, and DFT didn't calculate them, so one may still be lower."]}, "run_times": {"this_property": ["r²SCAN single point, 23 runs (24 atoms, 32 k-points): 21 to 26 s each on 4 vCPUs (AMD EPYC), summing to 9.1 min.", "r²SCAN single point, 71 runs (48 atoms, 16 k-points): 12 to 25 s each on 16 vCPUs (AMD EPYC), summing to 20 min.", "r²SCAN DFPT permittivity and Born charges with their ground state (24 atoms, 36 k-points, further k-points of its own for the field's response): 17 s on 16 vCPUs (AMD EPYC).", "phonopy, phonon spectrum and thermal properties from given force constants (24 atoms): 11 s on 4 vCPUs (Intel Xeon).", "phonopy, phonon density of states from given force constants (24 atoms): 2 s on 4 vCPUs (Intel Xeon).", "phonopy, phonon dispersion from given force constants (24 atoms): 2 s on 4 vCPUs (Intel Xeon).", "Together these used 6.1 vCPU-hours."]}}